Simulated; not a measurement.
{"formula": "V3SBr4Cl3", "space_group": "Cm", "property": "relaxed structure and formation energy", "method": {"name": "r²SCAN+U+rVV10 (U = 1 eV on V)", "program": "dft", "known_error": "On oxides and halides with a U in our tests, it missed measured formation enthalpies by 0.03 eV per atom and volumes by 2% on average. Its competing phases and elements may have used any of our builds. Put on one zero, their energies agreed within 0.13 meV per atom in nine of ten, but about one magnetic run in fifty ended in another state."}, "notes": ["The hull is built from a list of measured and predicted phases of these elements, in the same method. Most of those were relaxed by a learned potential and then loosely by DFT, which in a few left the potential's cell as it was.", "The energies of the metals with a U, and of O₂, F₂ and Cl₂, each have a shift that is fitted to measured formation enthalpies.", "A label such as V1 counts that element's sites, in the structure's order.", "Our list of phases has no other structure of this formula, so none was compared.", "Its gap is called direct or indirect in the zone of the magnetic cell, which is twice as large as the crystal's primitive cell and folds its bands.", "In our tests on five chlorides and bromides, the gap in r²SCAN with a U was up to 1.5 eV too narrow.", "r²SCAN+U+rVV10 can choose the wrong magnetic order, or give one to a crystal that really has none.", "With a U, an order of the d orbitals can distort a crystal far more than it really does."], "caution": "Some of these results are doubtful; see the notes after them.", "structure": {"cell": {"a": 12.532, "b": 7.119, "c": 5.939, "beta": 90.53}, "sites": [["V", "2a", 0, 0, 0], ["V", "4b", 0.2366, 0.232, 0.9937], ["S", "2a", 0.1586, 0, 0.7663], ["Br", "2a", 0.6571, 0, 0.7635], ["Br", "2a", 0.8243, 0, 0.2477], ["Br", "4b", 0.4086, 0.2507, 0.766], ["Cl", "2a", 0.3149, 0, 0.2341], ["Cl", "4b", 0.0792, 0.2359, 0.2282]], "relaxed_in": "r²SCAN+U+rVV10 (U = 1 eV on V)", "before_relaxation": {"source": "a calculated one, made by putting other elements into a structure from the Materials Project or the Crystallography Open Database and relaxing it with the learned potential PET-OMat", "space_group": "P3m1", "cell": {"a": 7.14, "c": 6.516}, "sites": [["V", "3d", 0.1494, 0.8506, 0], ["S", "1a", 0, 0, 0.2203], ["Br", "1b", "1/3", "2/3", 0.7792], ["Br", "3d", 0.4985, 0.5015, 0.21], ["Cl", "3d", 0.8425, 0.1575, 0.7803]]}}, "values": {"formation_energy_eV_per_atom": -1.176, "energy_above_hull_meV_per_atom": 34, "band_gap_eV": 1.15, "gap_is_direct": true, "least_direct_gap_eV": 1.15, "density_g_per_cm3": 3.83, "volume_Å3_per_atom": 24.08, "magnetic_order": "antiferromagnetic", "kind_of_order_is_decided_in_this_method": true, "net_moment_μB_per_formula_unit": 0.0, "dimensions_of_bonding": 2, "is_polar": true, "nearest_neighbours_Å": {"V–S": 2.34, "V–Cl": 2.37, "V–Br": 2.52}, "neighbours": {"V1 and V2": "2 Cl at 2.37 to 2.43 Å, 1 S at 2.34 to 2.44 Å and 3 Br at 2.52 to 2.66 Å", "S": "3 V (2 at 2.34 and 1 at 2.44 Å)", "Br1 and Br3": "2 V at 2.52 to 2.56 Å (97° apart)", "Br2": "3 V at 2.66 Å", "Cl1 and Cl2": "2 V at 2.37 to 2.43 Å (87 to 90° apart)"}, "shortest_distances_of_other_pairs_Å": {"V–V": 3.3}, "lowest_mixture_of_other_formulas": [{"formula": "VCl2", "space_group": "P-3m1", "share_of_atoms": 0.409, "formation_energy_eV_per_atom": -1.623, "structure_is_from": "the Materials Project"}, {"formula": "VBr3", "space_group": "P-1", "share_of_atoms": 0.364, "formation_energy_eV_per_atom": -1.048, "structure_is_by_analogy": true}, {"formula": "VBr2", "space_group": "P-3m1", "share_of_atoms": 0.136, "formation_energy_eV_per_atom": -1.209, "structure_is_from": "the Materials Project"}, {"formula": "S", "share_of_atoms": 0.091}], "energy_above_that_mixture_meV_per_atom": 34}, "notes_on_the_results": {"notes": ["DFT reaches this structure both by itself and after a learned potential has taken the relaxation's first steps. No distortion of lower symmetry was looked for, except any that an order of spins or orbitals brings, so the crystal may be unstable against one.", "The crystal's relaxation began in space group P3m1 with 11 atoms in the primitive cell, and didn't keep that symmetry.", "Through its 1 S, 3 Br and 2 Cl, each V shares edges with 4 V.", "The strongest bonds, judged by their lengths, form layers, and the shortest contact between those is Br–Br at 3.70 Å.", "The formation energy is relative to V's fitted energy, orthorhombic S₈, solid Br₂ and Cl₂'s fitted energy.", "Occupations of the d shells' natural orbitals, out of 1 for each spin, with U = 1 eV on V: V2, majority 0.99, 0.97, 0.35, 0.28, 0.17 and minority 0.27, 0.22, 0.09, 0.07, 0.06; V1, majority 0.99, 0.98, 0.35, 0.28, 0.17 and minority 0.25 × 2, 0.10, 0.06 × 2.", "The electrons with a U may settle in several states, and this is the lowest that a search found in this cell. The orbitals with a U have less symmetry than the starting structure, and the atoms were free to follow."]}, "run_times": {"relaxation_and_ground_state": ["The learned potential PET-OMat, first guess at the structure, which DFT may not use (11 atoms): 13 s on 4 vCPUs (AMD EPYC).", "r²SCAN+U+rVV10 single point, 26 runs: from 8 s (11 atoms, 36 k-points, light settings) to 3.6 min (22 atoms, 40 k-points, spin-polarised, light settings) on 4 vCPUs, summing to 31 min.", "r²SCAN+U+rVV10 search for the lowest filling of the orbitals, 4 runs (spin-polarised, light settings): from 1.9 min (11 atoms, 12 k-points) to 8.4 min (22 atoms, 6 k-points) on 4 vCPUs (Intel Xeon), summing to 21 min.", "r²SCAN+U+rVV10 relaxation, 10 runs (spin-polarised): from 21 s (11 atoms, 48 k-points, 2 steps) to 4.4 min (11 atoms, 4×4×4 k-mesh, 10 steps) on 4 vCPUs, summing to 23 min.", "r²SCAN+U+rVV10 relaxation, 2 runs (22 atoms, spin-polarised): 7 s (96 k-points, 2 steps) and 13 s (24 k-points, 11 steps) on one H100 GPU.", "r²SCAN+U+rVV10 relaxation (22 atoms, 96 k-points, spin-polarised, 2 steps): 97 s on 16 vCPUs (Intel Xeon Platinum 8488C).", "r²SCAN+U+rVV10 single point with band energies, 2 runs (22 atoms, 96 k-points, spin-polarised): 36 s (bands at 29 k-points) and 75 s (bands at 70 k-points) on 16 vCPUs (AMD EPYC).", "Together these used 5.9 vCPU-hours and 20 s of an H100."]}}